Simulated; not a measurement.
{"formula": "GdMgCuAs2", "space_group": "P3m1", "property": "magnetic ground state among collinear orders", "method": {"name": "r²SCAN", "program": "dft", "known_error": "On compounds whose moments are Gd's in our tests, it told rightly whether a magnet has a net moment or is an antiferromagnet in 74 of 88, and gave a net moment to 14 of the 68 antiferromagnets. Its competing phases and elements may have used any of our builds. Put on one zero, their energies agreed within 0.13 meV per atom in nine of ten, but about one magnetic run in fifty ended in another state."}, "notes": ["The moments are spins alone, and a site's is that within a sphere whose radius is about 0.4 of its atom's shortest bond.", "The nearest spins form triangles, whose three spins can't all be opposed. So a non-collinear order, which this search leaves out, may be lower."], "caution": "Some of these results are doubtful; see the notes after them.", "structure": {"cell": {"a": 4.174, "c": 6.907}, "sites": [["Gd", "1a", 0, 0, 0], ["Mg", "1b", "1/3", "2/3", 0.4006], ["Cu", "1c", "2/3", "1/3", 0.6673], ["As", "1b", "1/3", "2/3", 0.7696], ["As", "1c", "2/3", "1/3", 0.2617]], "relaxed_in": "r²SCAN", "starting_structure": "a calculated one, made by putting other elements into a structure from the Materials Project or the Crystallography Open Database and relaxing it with the learned potential PET-OMat"}, "values": {"magnetic_order": "antiferromagnetic", "kind_of_order_is_decided_in_this_method": false, "net_moment_μB_per_formula_unit": 0.0, "site_moments_μB": {"Gd": [7.0, -7.0]}, "list_of_orders": [{"order": "the ground state's order (spins opposed in 2/3 of the Gd–Gd pairs at 4.17 Å, none at 6.91 Å and 2/3 at 7.23 Å)", "energy_meV_per_magnetic_atom": -1.2}, {"order": "spins opposed in 2/3 of the Gd–Gd pairs at 4.17 Å, all at 6.91 Å and 1/3 at 7.23 Å", "energy_meV_per_magnetic_atom": -1.0}, {"order": "spins opposed in 2/3 of the Gd–Gd pairs at 4.17 Å, none at 6.91 Å and 1/3 at 7.23 Å", "energy_meV_per_magnetic_atom": -0.9}, {"order": "spins opposed in 2/3 of the Gd–Gd pairs at 4.17 Å, all at 6.91 Å and 2/3 at 7.23 Å", "energy_meV_per_magnetic_atom": -0.8}, {"order": "parallel spins", "energy_meV_per_magnetic_atom": 0}]}, "ground_state": {"method": "r²SCAN", "program": "dft", "energy_above_hull_meV_per_atom": 10}, "notes_on_the_results": {"notes": ["By their coarse meshes of k-points, the list's energies can be several meV off.", "The magnetic order is undecided, since the lowest states are too close to rank with confidence. One of them has a net moment of 7.0 μB per formula unit, and the values are for another. Spins are opposed in 2/3 of the Gd–Gd pairs at 4.17 Å. The spins form alternating (100) layers, 3.6 Å apart.", "This is the lowest state found from six collinear starts. The list's distances and energies, per Gd, are from rougher runs with fewer k-points, on the structure relaxed from parallel spins. With the full k-points, and relaxed only where that promised a gain, this state lies 0.9 meV per Gd below parallel spins. Relaxing this order promised next to no gain, so its structure is the one to which the parallel start relaxed. The gap depends on the order: in r²SCAN and on the same k-points, another state, with a net moment of 7.0 μB per formula unit, has a gap that is 0.29 eV narrower. The list leaves out further states, from −0.6 up.", "At its size, the gap in r²SCAN is typically 20 to 40% too narrow, by our tests, and can be under half the real one."]}}